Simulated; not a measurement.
{"formula": "SrY2PtO5", "space_group": "P4/mbm", "property": "band gap under pressure", "method": {"name": "r²SCAN, from cells of slightly less and more volume with the shape and atoms relaxed, at 0 K", "program": "dft", "known_error": "In our tests of r²SCAN on nine mostly stiff crystals without moments, the gap's dE/d ln V was on average 1.0 eV from the measured one and its dE/dP 7 meV per GPa, though a soft crystal's error per GPa can be many times that."}, "notes": ["The slopes leave out spin–orbit coupling, which can change them.", "The remaining notes are on the crystal's structure and ground state.", "In our tests on compounds of Rh, Ir, Pd, Pt or Au with oxygen or a halogen, the gap in r²SCAN was typically 30 to 50% narrower than HSE06's, which may itself be too wide.", "With spin–orbit coupling a gap in r²SCAN is usually too narrow, so it needn't be nearer the real one than the gap without."], "values": {"gap_slope_with_pressure_meV_per_GPa": 16.8, "gap_slope_with_log_volume_eV": -2.46, "least_direct_gap_slope_with_log_volume_eV": -2.48, "hydrostatic_bulk_modulus_GPa": 147}, "structure": {"cell": {"a": 6.474, "c": 5.832}, "sites": [["Sr", "2a", 0, 0, 0], ["Y", "4h", 0.1736, 0.6736, 0.5], ["Pt", "2d", 0, 0.5, 0], ["O", "2b", 0, 0, 0.5], ["O", "8k", 0.357, 0.857, 0.2576]], "relaxed_in": "r²SCAN", "starting_structure": "a calculated one from the Alexandria database"}, "ground_state": {"method": "r²SCAN", "program": "dft", "energy_above_hull_meV_per_atom": 52, "band_gap_eV": 3.2, "band_gap_with_spin_orbit_eV": 3.07, "magnetic_order": "none"}, "notes_on_the_results": {"notes": ["With 2% less and more volume (steps of 0.02 in ln V), and the shape and atoms relaxed, the pressure changes by +3.04 and −2.82 GPa, which is a bulk modulus of 147 GPa. Each 1% of volume changes a by 0.36% and c by 0.27%.", "The r²SCAN gap changes by +48 meV when squeezed and by −50 meV when stretched, so dE/d ln V is −2.46 eV and dE/dP is 16.8 meV per GPa.", "The least direct gap changes by +48 meV when squeezed and by −51 meV when stretched, so its dE/d ln V is −2.48 eV and its dE/dP is 16.9 meV per GPa."]}, "run_times": {"this_property": ["r²SCAN relaxation in a fixed cell, 5 runs (18 atoms, 144 k-points): from 7 s (1 step) to 12 s (2 steps) on 16 vCPUs (AMD EPYC), summing to 53 s.", "r²SCAN single point with band energies, 3 runs (18 atoms, 36 k-points, bands at 55 k-points): 7 to 9 s each on 16 vCPUs (AMD EPYC), summing to 24 s.", "Together these used 21 vCPU-minutes."]}}